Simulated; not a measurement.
{"material": "Fm-3m VN(100) on P6₃/mmc La(0001)", "family": "joints between two conductors", "design": {"substrate": "La", "film": "VN", "fit": 1}, "method": "One abrupt interface between two stoichiometric slabs in vacuum, at 0 K, with the film strained to the substrate. Indices are on the axes of each space group's standard setting. Each crystal was relaxed beforehand in r²SCAN+rVV10 in VASP. The learned potential PET-MAD ranked its faces and endings, and with D3 chose the arrangement, and but for magnetic metals and some other magnets set the film's thinning and inner displacements and each slab's far face, which DFT holds as they are. r²SCAN+rVV10 in our DFT code (PAW, 480 eV, dipole correction) relaxed up to 6 Å on each side of the interface, and the same atoms of each slab alone, for up to three pairs of endings. The values are those of the pair with the highest work of separation less the cost of its two cuts, which is the potential's less what the bare slabs gain in DFT.", "check_against_measurements": {"summary": "The works were compared with published values for 30 pairs. The 6 pairs of solid elements, whose values rest on estimated surface energies, were 0.27 J/m² off (root mean square), but the 24 of a metal on a carbide, nitride or boride, mostly measured as liquid drops and then raised by 28% (the median by which the solid metals' calculated surface energies exceed their liquids' measured surface tensions), were 1.3 J/m² too high on average, and their differences hardly beat predicting none (1.15 against 1.26 J/m²). The work functions of 41 faces, nearly all of elements, were 0.31 eV off, and 0.11 eV too low on average. Works between other compounds, and the distance, are unchecked. About a fifth of the library was added after this comparison: most of its magnets, ordered alloys and semimetals, every crystal of over 24 atoms, and those with Pr, Nd or a noble gas.", "properties": {"work of separation": {"bar": "missed, with an error in a change of 1.18 J/m², against a bar of 0.45 and 1.44 for predicting no change", "least_change_taken_as_resolved": "1.45 J/m²"}, "contact potential": {"bar": "missed, with an error in a change of 0.41 eV, against a bar of 0.30 and 0.82 for predicting no change", "least_change_taken_as_resolved": "0.45 eV"}}}, "warnings": ["VN is taken to have no magnetic order, and so has no spin here, whether or not r²SCAN would give it a moment.", "Nothing tests how far the two crystals would react in time, or whether this interface could be grown. Other faces, endings or oxygen contents can give very different values."], "caution": "Some of these results are doubtful; see the notes after them.", "substrate": {"formula": "La", "space_group": "P6_3/mmc", "lattice_lengths_A": [3.75, 3.75, 11.956], "face": "(0001)", "cells_in_the_ending": 1, "outer_planes_before_relaxing": "La, La at 3.0 Å", "bare_work_function_eV": 3.38}, "film": {"formula": "VN", "space_group": "Fm-3m", "lattice_lengths_A": [4.099, 4.099, 4.099], "face": "(100)", "cells_in_the_ending": 1, "outer_planes_before_relaxing": "VN, VN at 2.0 Å", "on_the_relaxed_bare_face": "each element's outermost atom lies at a depth of 0.0 Å for N and 0.3 Å for V", "note": "The lattice lengths are the unstrained crystal's, and the bare levels the strained film's.", "bare_work_function_eV": 3.76}, "fit": "15 cells of VN(100) on 10 of La(0001), with [01-3] along [1-100], in 121.8 Å² and 220 atoms; the film is strained by +0.2% and −3.6% in the plane and +1.2% along its normal", "values": {"work_of_separation_J_per_m2": 2.25, "shortest_distance_across_A": 2.48, "contact_potential_eV": 0.38}, "standard_errors": {}, "definitions": {"work_of_separation_J_per_m2": "The energy to part the interface into two relaxed slabs, with the film still strained.", "shortest_distance_across_A": "The shortest distance between an atom of the substrate and one of the film.", "contact_potential_eV": "The film's work function less the substrate's, on the bare faces that join."}, "search": ["the learned potential PET-MAD, with D3's dispersion, relaxed 32 placings, and has a work of separation of 2.16 J/m² for this one", "La ends, before relaxing and in one cell of its face, in La, La at 3.0 Å", "VN ends, before relaxing and in one cell of its face, in VN, VN at 2.0 Å"], "other_endings": [], "bonding": "shortest distance across 2.48 Å (N–La, the film's atom first); contacts within 1.17 times their covalent radii and 0.7 Å of both atoms' shortest: N–La 17.2 per nm² at 2.48–3.24 Å, V–La 11.5 per nm² at 2.79–3.23 Å", "structure": {"cell_A": [[0.0, 6.496, 0.0], [-18.751, 0.0, 0.0], [0.0, 0.0, 35.84]], "symbols": "La La La La La La La La La La La La La La La La La La La La La La La La La La La La La La La La La La La La La La La La V N V N V N V N V N V N V N V N V N V N V N V N V N V N V N V N V N V N V N V N V N V N V N V N V N V N V N V N V N V N V N V N V N V N V N V N V N V N V N V N V N V N V N V N V N V N V N V N V N V N V N V N V N V N V N V N V N V N V N V N V N V N V N V N V N V N V N V N V N V N V N V N V N V N V N V N V N V N V N V N V N V N V N V N V N V N V N V N V N V N", "substrate_atoms": 40, "positions_from_the_learned_potential_A": [[-15.0, 2.16, 7.14], [-14.99, 6.48, 9.91], [-12.9, 5.41, 12.95], [-15.9, 4.01, 15.71], [-16.87, 5.41, 7.14], [-16.86, 3.24, 9.91], [-14.8, 2.26, 12.9], [-17.77, 0.85, 15.66], [-11.25, 2.16, 7.14], [-11.24, 6.48, 9.91], [-9.12, 5.26, 12.99], [-12.0, 3.8, 15.8], [-13.12, 5.41, 7.14], [-13.11, 3.24, 9.91], [-11.05, 2.11, 12.95], [-14.12, 0.49, 15.72], [-7.5, 2.16, 7.14], [-7.49, 6.48, 9.91], [-5.42, 5.43, 12.71], [-8.14, 3.73, 15.66], [-9.37, 5.41, 7.14], [-9.36, 3.24, 9.91], [-7.3, 2.08, 13.0], [-9.97, 0.72, 15.73], [-3.75, 2.16, 7.14], [-3.74, 6.48, 9.91], [-1.69, 5.53, 12.92], [-4.32, 3.95, 15.67], [-5.62, 5.41, 7.14], [-5.61, 3.24, 9.91], [-3.53, 2.19, 12.91], [-6.33, 0.38, 15.66], [-18.75, 2.16, 7.14], [-18.74, 6.48, 9.91], [-16.68, 5.58, 12.91], [-1.01, 3.77, 15.66], [-1.87, 5.41, 7.14], [-1.86, 3.24, 9.91], [-18.55, 2.31, 12.75], [-2.66, 0.61, 15.57], [-15.19, 0.42, 28.44], [-13.31, 1.07, 28.7], [-14.56, 4.97, 26.63], [-15.18, 0.42, 26.49], [-15.19, 0.42, 24.45], [-14.56, 4.97, 24.45], [-14.6, 5.27, 22.53], [-15.17, 0.68, 22.36], [-15.2, 0.68, 20.21], [-14.56, 5.19, 20.4], [-14.46, 5.11, 18.42], [-15.11, 0.57, 18.14], [-17.69, 1.72, 28.44], [-15.81, 2.37, 28.7], [-17.06, 6.27, 26.63], [-17.68, 1.72, 26.49], [-17.69, 1.72, 24.45], [-17.06, 6.27, 24.45], [-17.02, 0.01, 22.52], [-17.7, 1.91, 22.35], [-17.65, 1.84, 20.16], [-17.05, 6.44, 20.38], [-17.01, 6.37, 18.4], [-17.65, 1.88, 18.1], [-16.44, 4.31, 28.44], [-14.56, 4.97, 28.7], [-15.81, 2.37, 26.63], [-16.43, 4.32, 26.49], [-16.44, 4.32, 24.45], [-15.81, 2.37, 24.45], [-15.87, 2.65, 22.53], [-16.43, 4.55, 22.36], [-16.41, 4.52, 20.19], [-15.82, 2.59, 20.38], [-15.76, 2.41, 18.39], [-16.38, 4.46, 18.15], [-2.69, 0.42, 28.44], [-0.81, 1.07, 28.7], [-2.06, 4.97, 26.63], [-2.68, 0.42, 26.49], [-2.69, 0.42, 24.45], [-2.06, 4.97, 24.45], [-2.09, 5.26, 22.52], [-2.67, 0.65, 22.33], [-2.65, 0.61, 20.14], [-2.06, 5.18, 20.36], [-2.05, 5.21, 18.35], [-2.67, 0.64, 18.08], [-1.44, 3.02, 28.44], [-18.31, 3.67, 28.7], [-0.81, 1.07, 26.63], [-1.43, 3.02, 26.49], [-1.44, 3.02, 24.45], [-0.81, 1.07, 24.45], [-0.84, 1.37, 22.51], [-1.43, 3.27, 22.35], [-1.45, 3.29, 20.15], [-0.8, 1.3, 20.34], [-0.74, 1.21, 18.36], [-1.4, 3.24, 18.14], [-0.19, 5.61, 28.44], [-17.06, 6.26, 28.7], [-18.31, 3.67, 26.63], [-0.18, 5.62, 26.49], [-0.19, 5.62, 24.45], [-18.31, 3.67, 24.45], [-18.28, 3.89, 22.5], [-0.18, 5.83, 22.34], [-0.19, 5.83, 20.16], [-18.29, 3.84, 20.35], [-18.29, 3.98, 18.4], [-0.15, 5.82, 17.95], [-5.19, 1.72, 28.44], [-3.31, 2.37, 28.7], [-4.56, 6.27, 26.63], [-5.18, 1.72, 26.49], [-5.19, 1.72, 24.45], [-4.56, 6.27, 24.45], [-4.53, 0.02, 22.5], [-5.17, 1.95, 22.34], [-5.19, 1.95, 20.15], [-4.55, 6.46, 20.33], [-4.6, 0.1, 18.37], [-5.2, 1.98, 17.95], [-3.94, 4.31, 28.44], [-2.06, 4.97, 28.7], [-3.31, 2.37, 26.63], [-3.93, 4.32, 26.49], [-3.94, 4.32, 24.45], [-3.31, 2.37, 24.45], [-3.26, 2.6, 22.51], [-3.93, 4.52, 22.36], [-3.9, 4.45, 20.16], [-3.29, 2.55, 20.35], [-3.31, 2.57, 18.36], [-3.95, 4.55, 18.14], [-8.94, 0.42, 28.44], [-7.06, 1.07, 28.7], [-8.31, 4.97, 26.63], [-8.93, 0.42, 26.49], [-8.94, 0.42, 24.45], [-8.31, 4.97, 24.45], [-8.25, 5.23, 22.52], [-8.93, 0.65, 22.37], [-8.91, 0.6, 20.22], [-8.29, 5.16, 20.38], [-8.35, 5.37, 18.4], [-8.99, 0.73, 18.15], [-7.69, 3.02, 28.44], [-5.81, 3.67, 28.7], [-7.06, 1.07, 26.63], [-7.68, 3.02, 26.49], [-7.69, 3.02, 24.45], [-7.06, 1.07, 24.45], [-7.04, 1.37, 22.53], [-7.68, 3.25, 22.36], [-7.65, 3.2, 20.19], [-7.06, 1.29, 20.38], [-7.1, 1.43, 18.38], [-7.73, 3.34, 18.14], [-6.44, 5.61, 28.44], [-4.56, 6.26, 28.7], [-5.81, 3.67, 26.63], [-6.43, 5.62, 26.49], [-6.44, 5.62, 24.45], [-5.81, 3.67, 24.45], [-5.83, 3.98, 22.52], [-6.41, 5.88, 22.35], [-6.45, 5.89, 20.15], [-5.8, 3.92, 20.36], [-5.82, 3.84, 18.39], [-6.46, 5.91, 18.11], [-11.44, 1.72, 28.44], [-9.56, 2.37, 28.7], [-10.81, 6.27, 26.63], [-11.43, 1.72, 26.49], [-11.44, 1.72, 24.45], [-10.81, 6.27, 24.45], [-10.83, 0.08, 22.54], [-11.42, 1.97, 22.36], [-11.42, 1.95, 20.21], [-10.8, 0.01, 20.4], [-10.87, 6.4, 18.44], [-11.42, 1.97, 18.06], [-10.19, 4.31, 28.44], [-8.31, 4.97, 28.7], [-9.56, 2.37, 26.63], [-10.18, 4.32, 26.49], [-10.19, 4.32, 24.45], [-9.56, 2.37, 24.45], [-9.56, 2.66, 22.52], [-10.16, 4.58, 22.36], [-10.18, 4.56, 20.23], [-9.54, 2.59, 20.38], [-9.64, 2.71, 18.41], [-10.2, 4.58, 18.04], [-13.94, 3.02, 28.44], [-12.06, 3.67, 28.7], [-13.31, 1.07, 26.63], [-13.93, 3.02, 26.49], [-13.94, 3.02, 24.45], [-13.31, 1.07, 24.45], [-13.27, 1.32, 22.52], [-13.94, 3.24, 22.38], [-13.95, 3.23, 20.24], [-13.3, 1.26, 20.39], [-13.25, 1.42, 18.44], [-13.91, 3.23, 18.04], [-12.69, 5.61, 28.44], [-10.81, 6.26, 28.7], [-12.06, 3.67, 26.63], [-12.68, 5.62, 26.49], [-12.69, 5.62, 24.45], [-12.06, 3.67, 24.45], [-12.02, 3.94, 22.54], [-12.69, 5.83, 22.37], [-12.66, 5.79, 20.25], [-12.05, 3.86, 20.47], [-12.06, 3.92, 18.54], [-12.69, 5.85, 18.1]], "relaxed_positions_A": [[-15.0, 2.16, 7.14], [-14.99, 6.48, 9.91], [-12.91, 5.41, 13.0], [-15.07, 4.49, 15.91], [-16.87, 5.41, 7.14], [-16.86, 3.24, 9.91], [-14.81, 2.25, 12.91], [-17.0, 1.47, 16.07], [-11.25, 2.16, 7.14], [-11.24, 6.48, 9.91], [-9.21, 5.35, 12.86], [-11.18, 4.14, 16.12], [-13.12, 5.41, 7.14], [-13.11, 3.24, 9.91], [-11.05, 2.06, 13.09], [-13.42, 0.92, 16.15], [-7.5, 2.16, 7.14], [-7.49, 6.48, 9.91], [-5.37, 5.38, 12.99], [-7.46, 4.13, 15.95], [-9.37, 5.41, 7.14], [-9.36, 3.24, 9.91], [-7.31, 1.95, 13.01], [-9.08, 0.92, 16.17], [-3.75, 2.16, 7.14], [-3.74, 6.48, 9.91], [-1.68, 5.38, 12.88], [-3.56, 4.44, 16.02], [-5.62, 5.41, 7.14], [-5.61, 3.24, 9.91], [-3.69, 2.15, 12.92], [-5.52, 0.72, 16.14], [-18.75, 2.16, 7.14], [-18.74, 6.48, 9.91], [-16.84, 5.53, 13.03], [-0.23, 4.3, 16.09], [-1.87, 5.41, 7.14], [-1.86, 3.24, 9.91], [-18.53, 2.28, 12.94], [-1.93, 1.14, 15.82], [-14.36, 1.08, 28.84], [-12.49, 1.73, 29.1], [-13.74, 5.63, 27.03], [-14.36, 1.08, 26.89], [-14.36, 1.08, 24.85], [-13.74, 5.63, 24.85], [-13.76, 5.61, 22.91], [-14.36, 1.1, 22.75], [-14.37, 1.08, 20.59], [-13.73, 5.6, 20.71], [-13.64, 5.54, 18.77], [-14.29, 1.06, 18.52], [-16.86, 2.38, 28.84], [-14.99, 3.03, 29.1], [-16.24, 6.93, 27.03], [-16.86, 2.38, 26.89], [-16.86, 2.38, 24.85], [-16.24, 6.93, 24.85], [-16.25, 0.42, 22.9], [-16.87, 2.32, 22.72], [-16.83, 2.3, 20.54], [-16.23, 6.9, 20.69], [-16.17, 6.73, 18.72], [-16.83, 2.28, 18.48], [-15.61, 4.97, 28.84], [-13.74, 5.63, 29.1], [-14.99, 3.03, 27.03], [-15.61, 4.98, 26.89], [-15.61, 4.98, 24.85], [-14.99, 3.03, 24.85], [-15.06, 3.1, 22.9], [-15.63, 5.01, 22.7], [-15.62, 4.99, 20.54], [-14.99, 3.04, 20.71], [-14.97, 3.02, 18.77], [-15.51, 4.91, 18.36], [-1.86, 1.08, 28.84], [0.01, 1.73, 29.1], [-1.24, 5.63, 27.03], [-1.86, 1.08, 26.89], [-1.86, 1.08, 24.85], [-1.24, 5.63, 24.85], [-1.27, 5.72, 22.9], [-1.86, 1.1, 22.68], [-1.87, 1.09, 20.5], [-1.23, 5.65, 20.68], [-1.26, 5.74, 18.71], [-1.85, 1.11, 18.3], [-0.61, 3.68, 28.84], [-17.49, 4.33, 29.1], [0.01, 1.73, 27.03], [-0.61, 3.68, 26.89], [-0.61, 3.68, 24.85], [0.01, 1.73, 24.85], [-0.01, 1.73, 22.9], [-0.61, 3.71, 22.74], [-0.64, 3.72, 20.55], [0.02, 1.73, 20.67], [-0.01, 1.66, 18.72], [-0.59, 3.71, 18.51], [0.64, 6.27, 28.84], [-16.24, 6.92, 29.1], [-17.49, 4.33, 27.03], [0.64, 6.28, 26.89], [0.64, 6.28, 24.85], [-17.49, 4.33, 24.85], [-17.44, 4.22, 22.88], [0.64, 6.25, 22.72], [0.65, 6.25, 20.51], [-17.48, 4.28, 20.7], [-17.36, 4.32, 18.74], [0.67, 6.23, 18.32], [-4.36, 2.38, 28.84], [-2.49, 3.03, 29.1], [-3.74, 6.93, 27.03], [-4.36, 2.38, 26.89], [-4.36, 2.38, 24.85], [-3.74, 6.93, 24.85], [-3.7, 0.37, 22.89], [-4.36, 2.39, 22.72], [-4.38, 2.41, 20.51], [-3.75, 6.92, 20.67], [-3.67, 0.45, 18.72], [-4.4, 2.37, 18.3], [-3.11, 4.97, 28.84], [-1.24, 5.63, 29.1], [-2.49, 3.03, 27.03], [-3.11, 4.98, 26.89], [-3.11, 4.98, 24.85], [-2.49, 3.03, 24.85], [-2.47, 2.97, 22.9], [-3.09, 4.94, 22.72], [-3.07, 4.92, 20.55], [-2.49, 3.0, 20.67], [-2.5, 2.96, 18.7], [-3.14, 4.95, 18.48], [-8.11, 1.08, 28.84], [-6.24, 1.73, 29.1], [-7.49, 5.63, 27.03], [-8.11, 1.08, 26.89], [-8.11, 1.08, 24.85], [-7.49, 5.63, 24.85], [-7.4, 5.6, 22.89], [-8.09, 1.06, 22.75], [-8.06, 1.04, 20.59], [-7.48, 5.62, 20.73], [-7.64, 5.65, 18.75], [-8.18, 1.15, 18.53], [-6.86, 3.68, 28.84], [-4.99, 4.33, 29.1], [-6.24, 1.73, 27.03], [-6.86, 3.68, 26.89], [-6.86, 3.68, 24.85], [-6.24, 1.73, 24.85], [-6.25, 1.84, 22.9], [-6.87, 3.7, 22.71], [-6.86, 3.72, 20.52], [-6.24, 1.79, 20.71], [-6.31, 1.92, 18.75], [-6.94, 3.77, 18.37], [-5.61, 6.27, 28.84], [-3.74, 6.92, 29.1], [-4.99, 4.33, 27.03], [-5.61, 6.28, 26.89], [-5.61, 6.28, 24.85], [-4.99, 4.33, 24.85], [-5.0, 4.38, 22.89], [-5.59, 6.34, 22.74], [-5.66, 6.37, 20.55], [-4.98, 4.38, 20.7], [-5.06, 4.27, 18.75], [-5.67, 6.35, 18.55], [-10.61, 2.38, 28.84], [-8.74, 3.03, 29.1], [-9.99, 6.93, 27.03], [-10.61, 2.38, 26.89], [-10.61, 2.38, 24.85], [-9.99, 6.93, 24.85], [-10.01, 0.52, 22.89], [-10.62, 2.44, 22.74], [-10.63, 2.47, 20.63], [-9.98, 0.48, 20.77], [-10.0, 6.75, 18.85], [-10.57, 2.41, 18.42], [-9.36, 4.97, 28.84], [-7.49, 5.63, 29.1], [-8.74, 3.03, 27.03], [-9.36, 4.98, 26.89], [-9.36, 4.98, 24.85], [-8.74, 3.03, 24.85], [-8.72, 2.98, 22.9], [-9.35, 5.0, 22.79], [-9.34, 5.0, 20.75], [-8.72, 3.04, 20.7], [-8.84, 3.23, 18.74], [-9.38, 5.06, 17.77], [-13.11, 3.68, 28.84], [-11.24, 4.33, 29.1], [-12.49, 1.73, 27.03], [-13.11, 3.68, 26.89], [-13.11, 3.68, 24.85], [-12.49, 1.73, 24.85], [-12.44, 1.66, 22.9], [-13.13, 3.65, 22.75], [-13.08, 3.61, 20.62], [-12.47, 1.68, 20.75], [-12.37, 1.89, 18.8], [-13.02, 3.68, 18.38], [-11.86, 6.27, 28.84], [-9.99, 6.92, 29.1], [-11.24, 4.33, 27.03], [-11.86, 6.28, 26.89], [-11.86, 6.28, 24.85], [-11.24, 4.33, 24.85], [-11.28, 4.41, 22.91], [-11.87, 6.27, 22.74], [-11.86, 6.25, 20.6], [-11.23, 4.35, 20.81], [-11.13, 4.43, 18.9], [-11.87, 6.32, 18.43]], "largest_force_eV_per_A": 0.076}, "notes_on_the_results": {"warnings": ["The joined cell has rearranged, moving an atom of La in La by 2.5 Å, and another search could end elsewhere.", "Alone, the slab of La has rearranged, moving an atom of La by 2.1 Å, much as in the joined cell. Its bare levels are that slab's, and the work is measured against it."]}, "run_times": ["structure search with the learned potential PET-MAD and D3 (220 atoms): 554 s on 16 vCPUs (AMD EPYC).", "r²SCAN+rVV10 relaxation of a slab in our DFT code, 4 runs (180 to 220 atoms): 1,381 to 3,696 s each on 16 vCPUs (AMD EPYC).", "r²SCAN+rVV10 single point of a slab in our DFT code (220 atoms): 522 s on 60 vCPUs (Intel Xeon).", "r²SCAN+rVV10 relaxation of a slab in our DFT code (40 atoms): 1,200 s on 16 vCPUs (Intel Xeon).", "r²SCAN+rVV10 single point of a slab in our DFT code (40 atoms): 148 s on 16 vCPUs (AMD EPYC).", "r²SCAN+rVV10 single point of a slab in our DFT code (180 atoms): 168 s on 16 vCPUs (AMD EPYC)."]}